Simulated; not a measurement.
{"material": "amorphous Ge₃₀Sn₉Te₆₁", "family": "infrared chalcogenide glasses", "design": {"base": "Te", "second": "Sn", "second_percent": 9, "third": "Ge", "third_percent": 30, "fourth": null, "fourth_percent": 0}, "nominal_atomic_percent": {"Ge": 30.0, "Sn": 9.0, "Te": 61.0}, "method": "One cell of this glass, which learned potentials quenched from the melt and DFT then relaxed. One cell's values scatter about the glass's. The melts were cooled under a load, which was chosen to bring six trial glasses near their measured densities. So fast a quench leaves more disorder than a real glass has, and the composition may really crystallise or unmix. The cells were relaxed in r²SCAN+rVV10 at one k-point, without spin, first by VASP and then more tightly by our DFT code, which moved this cell's atoms by up to 0.58 Å. The density, the neighbours, the spectrum and HSE06's levels are our DFT code's, of the cells as it left them. The moduli, the formation energy and any dielectric constant are VASP's, of the cells as VASP had left them. A cell counts as relaxed if no force is over 0.15 eV/Å. A learned potential proposes how the ions follow a strain or a field, and directions in which it slides are pinned. That can leave one cell's modulus a fifth too high. The moduli are Voigt's averages, an upper bound. Neighbours are counted within 0.4 Å of the sum of their covalent radii but not across four-membered rings, and their means are over the atoms. The mean bond length averages each kind of bond's median. The formation energy is from the elements' crystals and molecules, whose runs had their own cutoff and k-meshes, with no correction. The electrons' responses are plain r²SCAN's. The spectrum is our DFT code's, of independent electrons on a 2×2×2 mesh, with the empty bands raised by HSE06's shift. Tauc's line is fitted where α is 100,000 to 400,000 per cm. The index is at 1550 nm, from that spectrum alone. The index leaves out the defects' absorption, below the Tauc gap or under 0.25 eV in r²SCAN. A nearly gapless cell's index can be a fifth from the others'. In plain r²SCAN this cell's gap is 0.25 eV at Γ, but 0.02 eV on the spectrum's mesh, so a gap at Γ overstates its band gap.", "check_against_measurements": {"summary": "Against measurements on chalcogenide films and glasses, this method's mean error, and its root-mean-square error in a change, were: density 3% low and 4% (32 cases, and 1 with no value); Young's modulus 14% low and 20% (32 cases); index 7% high and 11% (18 cases); dielectric constant κ 4% high and 24% (8 cases, and 2 with no value); Tauc gap 22% low and 29% (27 cases). Over amorphous materials of all sorts, they were 1% high and 2% for 50 bond lengths, and 1% high and 13% for 53 coordination numbers. Between like materials the Tauc gap did no better than predicting no change. There were too few cases to judge dielectric constant κ. No formation energy or thermal conductivity was compared. The check didn't have our DFT code's relaxation, spectra and levels, so the errors with those are untested.", "properties": {"density": {"bar": "met", "least_change_taken_as_resolved": "10%"}, "Young's modulus": {"bar": "missed, with an error in a change of 20%, against a bar of 13% and 44% for predicting no change", "least_change_taken_as_resolved": "22%"}, "refractive index": {"bar": "missed, with an error in a change of 11%, against a bar of 3.5% and 22% for predicting no change", "least_change_taken_as_resolved": "13%"}, "mean bond length": {"bar": "missed, with an error in a change of 2.7% among films, against a bar of 2% and 22% for predicting no change", "least_change_taken_as_resolved": "4%"}, "mean coordination number": {"bar": "missed, with an error in a change of 13% (15% among films), against a bar of 10% and 69% for predicting no change", "least_change_taken_as_resolved": "17%"}}, "failed": {"Tauc gap, between like materials": "an error in a change of 29%, against a bar of 9% and 24% for predicting no change"}}, "atoms_in_the_cell": {"Ge": 30, "Sn": 9, "Te": 61}, "density_g_per_cm3": 5.684, "youngs_modulus_gpa": null, "mean_coordination": 2.92, "mean_bond_length_angstrom": 2.771, "formation_energy_ev_per_atom": 0.011, "refractive_index": 4.918, "bulk_modulus_gpa": null, "shear_modulus_gpa": null, "hse06_gap_between_levels_at_gamma_ev": 0.33, "failures": ["It gave no response to a field. As VASP had left it, its gap in r²SCAN is under 0.25 eV, which is too narrow for a finite field."], "structure_from_the_learned_potential": {"cubic_cell_side_angstrom": 14.704, "positions_angstrom": {"Ge": [[2.083, 1.599, 3.05], [6.941, 4.056, 2.967], [6.819, 1.604, 10.777], [2.595, 4.065, 5.957], [5.604, 9.431, 6.135], [3.679, 10.797, 1.727], [1.015, 1.018, 13.78], [14.235, 7.733, 11.257], [10.298, 3.498, 10.577], [9.483, 6.753, 2.058], [13.947, 4.549, 11.813], [8.884, 3.758, 4.519], [13.199, 5.294, 7.874], [4.094, 6.912, 1.763], [3.661, 7.684, 8.713], [11.654, 2.388, 14.5], [0.947, 5.83, 4.792], [11.354, 6.787, 9.156], [4.846, 2.282, 13.66], [4.413, 13.376, 9.518], [11.568, 10.736, 10.566], [1.64, 12.601, 11.081], [5.97, 5.959, 6.15], [2.61, 5.581, 12.842], [14.177, 1.995, 5.448], [11.586, 12.17, 1.971], [10.468, 8.609, 13.928], [7.818, 12.451, 3.862], [3.951, 9.498, 12.379], [11.993, 5.26, 4.133]], "Sn": [[9.721, 13.98, 11.194], [7.965, 9.641, 10.8], [0.479, 12.478, 0.605], [13.722, 8.928, 2.67], [6.189, 0.939, 5.287], [8.665, 0.962, 0.585], [2.228, 12.501, 6.263], [6.546, 8.096, 14.615], [9.506, 12.308, 6.89]], "Te": [[9.063, 1.541, 9.347], [6.388, 8.255, 8.505], [1.544, 11.202, 3.185], [0.591, 6.723, 9.163], [10.657, 2.619, 2.231], [5.241, 12.856, 1.123], [7.088, 14.46, 12.594], [8.747, 12.675, 1.391], [0.522, 6.966, 13.561], [14.352, 13.787, 12.526], [9.251, 6.433, 4.649], [8.888, 9.21, 1.478], [9.972, 11.106, 12.626], [12.245, 13.127, 9.629], [6.241, 3.866, 11.897], [3.25, 4.117, 0.158], [7.746, 5.221, 0.769], [10.332, 9.255, 8.75], [1.849, 4.038, 10.841], [14.155, 3.198, 14.242], [5.18, 9.146, 3.007], [13.214, 14.384, 1.981], [12.889, 10.511, 0.274], [6.161, 1.636, 2.365], [4.154, 5.027, 7.966], [6.153, 10.687, 13.016], [2.339, 9.814, 14.424], [2.812, 14.66, 0.857], [0.594, 3.099, 7.533], [14.336, 3.721, 3.504], [9.11, 5.452, 9.3], [4.631, 5.115, 3.76], [11.905, 1.206, 6.37], [11.855, 6.855, 11.759], [2.831, 1.543, 11.847], [2.791, 8.419, 6.185], [7.998, 12.555, 9.222], [4.636, 6.969, 11.964], [2.649, 10.114, 10.218], [9.216, 14.368, 4.951], [0.873, 10.118, 7.207], [11.095, 3.813, 6.507], [13.353, 7.117, 5.634], [7.147, 3.533, 6.534], [9.777, 3.622, 13.131], [3.835, 13.353, 12.295], [14.066, 10.299, 10.999], [11.984, 6.494, 1.391], [1.41, 6.875, 2.356], [0.382, 14.48, 4.274], [11.41, 14.56, 13.942], [5.193, 12.813, 4.112], [5.03, 1.209, 8.951], [5.069, 11.986, 6.971], [3.299, 1.341, 5.532], [8.457, 7.245, 12.522], [8.353, 10.271, 5.278], [1.785, 14.003, 8.847], [12.331, 12.197, 6.885], [12.736, 2.875, 10.034], [11.944, 10.806, 4.18]]}}, "structure_relaxed_by_dft": {"cubic_cell_side_angstrom": 14.771, "positions_angstrom": {"Ge": [[1.846, 1.519, 3.134], [6.79, 4.054, 3.015], [6.909, 1.606, 10.781], [2.457, 3.987, 6.036], [5.785, 9.441, 6.168], [4.063, 10.817, 1.459], [1.067, 0.964, 13.687], [14.424, 7.923, 11.354], [10.302, 3.584, 10.669], [9.344, 6.59, 1.944], [13.955, 4.643, 12.201], [8.752, 3.704, 4.558], [13.285, 5.172, 8.072], [3.961, 6.916, 1.804], [3.571, 7.83, 8.683], [11.738, 2.28, 14.585], [0.812, 5.846, 4.973], [11.492, 6.817, 9.232], [4.882, 2.288, 13.614], [4.414, 13.446, 9.636], [11.825, 10.93, 10.611], [1.39, 12.669, 10.928], [5.76, 5.989, 6.15], [2.675, 5.665, 12.91], [14.129, 1.853, 5.588], [11.598, 11.997, 1.953], [10.785, 8.442, 14.275], [7.874, 12.395, 3.917], [4.094, 9.571, 12.161], [11.895, 5.278, 4.168]], "Sn": [[9.669, 13.914, 11.341], [8.304, 9.558, 10.814], [0.446, 12.366, 0.416], [14.555, 9.422, 3.647], [6.183, 0.897, 5.333], [8.614, 1.004, 0.547], [2.261, 12.657, 6.167], [6.633, 8.236, 14.555], [9.613, 12.422, 7.004]], "Te": [[9.196, 1.553, 9.419], [6.353, 8.263, 8.532], [1.964, 11.505, 2.92], [0.575, 7.017, 9.155], [10.594, 2.574, 2.175], [5.523, 13.006, 0.96], [6.939, 14.506, 12.593], [8.38, 12.574, 1.272], [0.597, 7.061, 13.701], [14.267, 14.11, 12.323], [9.207, 6.39, 4.561], [8.961, 9.146, 1.476], [10.153, 11.135, 12.673], [12.235, 13.371, 9.714], [6.342, 3.874, 11.91], [3.358, 4.145, 0.115], [7.432, 5.199, 0.748], [11.097, 9.384, 8.551], [1.661, 4.185, 10.96], [14.335, 3.016, 14.518], [5.368, 9.097, 2.906], [13.184, 14.255, 1.742], [13.22, 10.039, 0.948], [6.098, 1.607, 2.41], [3.94, 5.112, 7.998], [6.346, 10.742, 12.727], [2.635, 9.699, 14.364], [2.619, 0.034, 0.851], [0.574, 2.889, 7.673], [14.347, 3.673, 3.708], [9.124, 5.634, 9.497], [4.434, 5.075, 3.777], [11.786, 1.251, 6.544], [11.996, 7.074, 11.8], [2.795, 1.625, 11.772], [2.84, 8.607, 6.138], [7.955, 12.675, 9.256], [4.63, 7.017, 11.776], [2.811, 10.285, 10.013], [9.307, 14.347, 4.882], [0.741, 10.236, 6.971], [11.158, 3.944, 6.588], [13.251, 7.156, 5.634], [7.028, 3.633, 6.61], [9.876, 3.58, 13.26], [3.501, 13.437, 12.307], [14.19, 10.507, 11.67], [11.771, 6.285, 1.133], [1.279, 6.881, 2.5], [0.166, 14.407, 4.28], [11.311, 14.527, 14.058], [5.274, 12.844, 4.119], [5.053, 1.24, 9.009], [5.178, 12.028, 6.909], [3.256, 1.194, 5.477], [8.745, 7.213, 12.736], [8.493, 10.275, 5.433], [1.847, 14.096, 8.701], [12.5, 12.551, 6.788], [12.811, 3.142, 10.135], [12.062, 11.03, 4.385]]}}, "structure_as_vasp_had_left_it": {"cubic_cell_side_angstrom": 14.797, "positions_angstrom": {"Ge": [[1.812, 1.537, 3.127], [6.851, 4.05, 3.011], [6.899, 1.646, 10.868], [2.476, 4.0, 5.984], [5.766, 9.487, 6.178], [4.039, 10.79, 1.537], [1.094, 0.942, 13.775], [14.439, 7.91, 11.274], [10.414, 3.536, 10.74], [9.394, 6.629, 1.957], [13.934, 4.595, 12.161], [8.823, 3.72, 4.573], [13.326, 5.313, 7.937], [4.002, 6.893, 1.766], [3.616, 7.79, 8.653], [11.79, 2.273, 14.624], [0.851, 5.908, 4.941], [11.468, 6.875, 9.15], [4.86, 2.316, 13.688], [4.508, 13.474, 9.612], [11.677, 10.882, 10.615], [1.555, 12.694, 11.004], [5.802, 5.972, 6.139], [2.629, 5.684, 12.94], [14.134, 1.927, 5.582], [11.642, 12.123, 2.004], [10.742, 8.487, 14.223], [7.924, 12.448, 3.904], [4.051, 9.596, 12.309], [11.936, 5.33, 4.165]], "Sn": [[9.619, 13.909, 11.368], [8.155, 9.636, 10.872], [0.533, 12.471, 0.547], [14.474, 9.38, 3.283], [6.196, 0.874, 5.336], [8.686, 1.027, 0.569], [2.267, 12.667, 6.214], [6.624, 8.156, 14.602], [9.572, 12.473, 7.021]], "Te": [[9.203, 1.534, 9.524], [6.398, 8.209, 8.51], [1.964, 11.355, 3.112], [0.64, 6.929, 9.13], [10.677, 2.561, 2.206], [5.604, 12.922, 1.017], [6.955, 14.581, 12.706], [8.611, 12.663, 1.289], [0.538, 7.119, 13.669], [14.407, 13.892, 12.575], [9.192, 6.429, 4.569], [8.954, 9.171, 1.429], [10.107, 11.116, 12.746], [12.156, 13.361, 9.773], [6.298, 3.915, 11.976], [3.292, 4.161, 0.138], [7.542, 5.164, 0.734], [10.615, 9.402, 8.638], [1.651, 4.159, 10.998], [14.372, 3.021, 14.508], [5.431, 9.053, 2.893], [13.234, 14.366, 1.78], [13.176, 10.231, 0.7], [6.181, 1.586, 2.397], [3.982, 5.091, 7.986], [6.282, 10.758, 12.988], [2.557, 9.692, 14.488], [2.703, 0.044, 0.914], [0.558, 2.995, 7.647], [14.352, 3.74, 3.682], [9.186, 5.54, 9.517], [4.464, 5.044, 3.738], [11.815, 1.287, 6.59], [12.008, 7.091, 11.727], [2.791, 1.586, 11.824], [2.862, 8.63, 6.12], [7.884, 12.704, 9.274], [4.597, 7.046, 11.831], [2.742, 10.233, 10.128], [9.293, 14.43, 4.933], [0.873, 10.26, 7.199], [11.14, 3.977, 6.568], [13.291, 7.181, 5.689], [7.066, 3.61, 6.6], [9.998, 3.681, 13.317], [3.669, 13.481, 12.34], [14.197, 10.497, 11.113], [11.859, 6.38, 1.222], [1.296, 6.872, 2.414], [0.135, 14.465, 4.311], [11.388, 14.569, 14.005], [5.301, 12.892, 4.027], [5.086, 1.263, 9.047], [5.153, 12.073, 6.921], [3.256, 1.225, 5.452], [8.735, 7.22, 12.656], [8.511, 10.325, 5.444], [1.882, 14.126, 8.771], [12.447, 12.566, 6.905], [12.88, 3.039, 10.156], [12.126, 11.086, 4.386]]}}, "notes_on_the_results": {"why_null": "Values of youngs_modulus_gpa, bulk_modulus_gpa and shear_modulus_gpa that aren't known to be sound are left out."}, "run_times": ["melt and quench on a learned NEP in LAMMPS, and an anneal on PET-MAD-S 1.6, 6 runs (100 atoms): 1,026 to 1,368 s each on 4 vCPUs (AMD EPYC).", "r²SCAN+rVV10 relaxation in our DFT code, 6 runs (100 atoms): 96 to 190 s each on 8 vCPUs (AMD EPYC).", "r²SCAN optical spectrum and HSE06 levels in our DFT code, 6 runs (100 atoms): 125 to 371 s each on 16 vCPUs (AMD EPYC, Intel Xeon)."]}